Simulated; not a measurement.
{"formula": "Sb2S3", "space_group": "C2/m", "property": "point defect", "of": {"defect": "Cl on S's site", "site": ["S", "4i", 0.4263, 0, 0.6556]}, "method": {"name": "r²SCAN+rVV10 supercell at one k-point, searched from several starting structures in PBEsol, corrected for its size, and set against HSE06's band edges", "program": "VASP 6.6.1, with our DFT code for the band edges and the permittivity, and pydefect 0.10.1 for the correction"}, "notes": ["Charges from +1 to −1 were calculated, in a supercell of 50 atoms whose images lie 11.2 Å apart. There, at one mean-value k-point, away from Γ, VASP relaxed 13 defect structures with PBEsol, and then, with r²SCAN+rVV10, the best at each charge that the defect held. A relaxation stops, often at its first step in the second functional, once it is predicted to gain under 4 meV more in the first or 8 meV in the second, and that gain is counted. One that runs out of steps may have up to 50 meV left. The size correction (after Kumagai and Oba) uses a static permittivity of 9 to 70 by axis. Of three sites it is on the one that is lowest at a charge of +1, by 0.07 and 0.30 eV in PBEsol. Its other charges were started only there, and on another site its levels may differ.", "Only the nearest neighbours are listed, so longer bonds may be left out.", "The remaining notes are on the crystal's structure and ground state.", "The gap in r²SCAN+rVV10 is typically 20 to 30% too narrow, by our tests."], "caution": "Some of these results are doubtful; see the notes after them.", "values": {"host_band_gap_eV": 1.61, "stable_charges": [1], "further_charges_may_be_stable": true, "transition_levels": [], "formation_energy_with_fermi_level_at_valence_band_top_eV": {"+1": -0.44}, "formation_energy_with_fermi_level_in_mid_gap_eV": 0.36, "growth_for_these_energies": {"favours_the_defect": "most", "chemical_potentials_from_elements_at_0_K_eV": {"Cl": -1.7, "S": -0.39}, "in_equilibrium_with": ["solid SbS (structure by analogy)", "solid Sb₄S₅Cl₂ from the Materials Project"]}}, "structure": {"cell": {"a": 13.762, "b": 3.805, "c": 11.176, "beta": 80.95}, "sites": [["Sb", "4i", 0.1284, 0, 0.4894], ["Sb", "4i", 0.2847, 0, 0.8319], ["S", "4i", 0.1342, 0, 1.0729], ["S", "4i", 0.2925, 0, 0.3682], ["S", "4i", 0.4263, 0, 0.6556]], "relaxed_in": "r²SCAN+rVV10", "starting_structure": "a guess, made by putting other elements into a known structure and scaling its cell"}, "ground_state": {"method": "r²SCAN+rVV10", "program": "our DFT code", "energy_above_hull_meV_per_atom": 50, "magnetic_order": "none"}, "notes_on_the_results": {"notes": ["Aligned by the mean electrostatic potential, HSE06's valence-band top lies 0.23 eV below r²SCAN+rVV10's, and its conduction-band bottom 0.16 eV above r²SCAN+rVV10's, whose gap is 1.21 eV with the supercell's settings. These values leave out spin–orbit coupling, which narrows the ground state's gap by 0.04 eV. Unless it is said below, a deep level stays put while those edges move, so its depth changes by that edge's shift.", "At a charge of +1, it has 3 Sb at 2.82 to 2.93 Å, where S had 3 Sb at 2.54 to 2.68 Å. At a charge of −1, it has 3 Sb at 2.83 to 3.16 Å, where S had 3 Sb at 2.54 to 2.68 Å.", "At a charge of −1, but for the move of the conduction-band bottom to HSE06's, electrons are bound hardly more deeply than in the perfect crystal, if at all, and may lie on the host. So that charge isn't counted. Whether a charge more negative than +1 is stable isn't known, since that turns on an energy that this method can't give.", "These numbers aren't settled, and are only for information. With the Fermi level at the valence-band top, the formation energy came out at 2.50 eV at a charge of −1. Counted from the valence-band top, the runs put the level (+1/−1) at 1.47 eV.", "Cl₂ is taken as no richer than at 1000 K and 1 bar, and all else is at 0 K. With the Fermi level less than 0.44 eV above the valence-band top its energy is below zero, so it would form until it had pushed the Fermi level back.", "The remaining notes are on the crystal's structure and ground state.", "The crystal's relaxation moved far from the starting structure.", "Started from a learned potential's guess instead, DFT relaxes the crystal into another form, with space group C2/m and 26.08 Å³ per atom, which is 12 meV per atom lower.", "The crystal lies 50 meV per atom above another structure of this formula, one from the Materials Project in space group Pnma."], "on_the_method": {"known_error": "Twenty donors' levels were 0.15 eV from measured ones on average, but the seven deeper than 0.1 eV were 0.4 off and the worst 1.4; formation energies were 0.5 eV off for Schottky and Frenkel pairs, nearly all in halides, and a like calculation of neutral oxygen vacancies was 0.8 eV off."}}, "run_times": {"this_property": ["Our DFT code, r²SCAN single point, 2 runs (10 atoms): 7 s (36 k-points) and 14 s (144 k-points) on 4 vCPUs (AMD EPYC).", "Our DFT code, r²SCAN single point with band energies (10 atoms, 36 k-points, bands at 98 k-points): 6 s on 16 vCPUs (AMD EPYC).", "Our DFT code, r²SCAN single point with band energies, 2 runs (10 atoms, 36 k-points): 9 s (bands at 15 k-points) and 12 s (bands at 31 k-points) on 4 vCPUs (AMD EPYC).", "Our DFT code, HSE06 single point with band energies (10 atoms, 60 k-points, bands at 3 k-points): 2.5 min on 16 vCPUs (AMD EPYC).", "Our DFT code, r²SCAN single point with band energies (10 atoms, 96 k-points, bands at 4 k-points): 12 s on 4 vCPUs (Intel Xeon).", "Our DFT code, r²SCAN DFPT Γ-point phonons, permittivity and Born charges with their ground state (10 atoms, 96 k-points, further k-points of its own for the field's response): 47 s on 16 vCPUs (AMD EPYC).", "Our DFT code, r²SCAN DFPT Γ-point phonons with their ground state (10 atoms, 405 k-points): 82 s on 16 vCPUs (AMD EPYC).", "pydefect, finite-size charge corrections, 12 runs: 2 to 3 s each on 4 vCPUs (AMD EPYC), summing to 25 s.", "Its runs, timed or not, include those on the perfect crystal, and any on an element, but not those behind its hull of competing phases."]}}